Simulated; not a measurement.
{"formula": "K2B2Se7", "space_group": "C2/c", "property": "band gap", "method": {"name": "HSE06, without phonons or spin–orbit coupling, but for the values that name the coupling", "program": "dft", "known_error": "In our tests on 150 semiconductors to which it gave 1 to 4 eV, HSE06 missed the measured gap by 0.3 eV on average, and was up to about 1 eV too narrow in ionic ones."}, "notes": ["HSE06's band edges were sought on its k-mesh, at points where the ground state's bands lie at or near their edges, and where its own levels pointed to a narrower gap. So a place that symmetry doesn't fix is usually taken from those bands, and is only rough.", "Coordinates of k are in the reciprocal axes of the conventional cell."], "structure": {"cell": {"a": 15.481, "b": 7.004, "c": 12.122, "beta": 120.4}, "sites": [["K", "8f", 0.1026, 0.2237, 0.0215], ["B", "8f", 0.1167, 0.2743, 0.348], ["Se", "4e", 0, 0.4643, 0.25], ["Se", "8f", 0.0828, 0.0069, 0.2677], ["Se", "8f", 0.1288, 0.3, 0.5231], ["Se", "8f", 0.2303, 0.3874, 0.3302]], "relaxed_in": "r²SCAN+rVV10", "starting_structure": "a measured one from the Crystallography Open Database"}, "values": {"band_gap_eV": 2.7, "gap_type": "indirect", "valence_top_at": "Γ", "conduction_bottom_at": "near k = (0, 0.6, 0)", "least_direct_gap_eV": 2.85, "least_direct_gap_at": "Γ", "band_gap_with_spin_orbit_eV": 2.7}, "ground_state": {"method": "r²SCAN+rVV10", "program": "dft", "energy_above_hull_meV_per_atom": 0, "band_gap_eV": 2.0, "magnetic_order": "none"}, "notes_on_the_results": {"notes": ["Spin–orbit coupling doesn't change the gap in r²SCAN on this structure, and so is taken not to change HSE06's."]}, "run_times": {"this_property": ["HSE06 single point with band energies (22 atoms, 24 k-points, bands at 6 k-points): 58 s on 32 vCPUs (Intel Xeon).", "r²SCAN single point (22 atoms, 24 k-points): 18 s on 4 vCPUs (AMD EPYC).", "r²SCAN single point (22 atoms, 72 k-points): 12 s on 16 vCPUs (AMD EPYC).", "r²SCAN single point with band energies, 2 runs (22 atoms, 24 k-points): 17 s (bands at 53 k-points) and 21 s (bands at 42 k-points) on 16 vCPUs (AMD EPYC).", "r²SCAN+SOC single point with band energies (22 atoms, 24 k-points, with a search for the band edges over many further k-points): 78 s on 16 vCPUs (AMD EPYC).", "Together these used 66 vCPU-minutes.", "Of these, the runs added for a study of the band edges with spin–orbit coupling (methods run: r²SCAN, r²SCAN+SOC) used 35 vCPU-minutes.", "A calculation may also rest on runs that weren't added for it."]}}